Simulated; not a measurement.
{"formula": "KEu2Si4O10F", "space_group": "P2_1/c", "property": "a calculation that gave no result", "of": {"calculation": "magnetocrystalline anisotropy", "settings": {"functional": "r2SCAN", "self-consistent": true}}, "method": {"name": "magnetocrystalline anisotropy, for the crystal as relaxed in r²SCAN", "program": "dft"}, "notes": ["The remaining notes are on the crystal's structure and ground state.", "r²SCAN can make the volume of a compound of divalent Eu 5% too small.", "r²SCAN puts europium's filled 4f states too high, so the real gap may be much wider than r²SCAN's.", "r²SCAN can choose the wrong magnetic order, or give one to a crystal that really has none."], "caution": "The crystal's structure or ground state is in some doubt; see the notes after the results.", "structure": {"cell": {"a": 11.474, "b": 8.412, "c": 12.881, "beta": 123.36}, "sites": [["K", "4e", 0.1044, 0.2183, 0.073], ["Eu", "4e", 0.4186, 0.221, 0.9601], ["Eu", "4e", 0.4332, 0.0202, 0.7208], ["Si", "4e", 0.1238, 0.5343, 0.2427], ["Si", "4e", 0.1926, 0.5229, 0.9172], ["Si", "4e", 0.2474, 0.6556, 0.7319], ["Si", "4e", 0.2557, 0.6221, 0.5046], ["O", "4e", 0.027, 0.5432, 0.8615], ["O", "4e", 0.1247, 0.5621, 0.3695], ["O", "4e", 0.1258, 0.7098, 0.1888], ["O", "4e", 0.2056, 0.5779, 0.5983], ["O", "4e", 0.2157, 0.5163, 0.8024], ["O", "4e", 0.2474, 0.0744, 0.7643], ["O", "4e", 0.2641, 0.127, 0.5046], ["O", "4e", 0.2679, 0.6835, 1.0012], ["O", "4e", 0.4001, 0.5414, 0.5454], ["O", "4e", 0.403, 0.7198, 0.8102], ["F", "4e", 0.4277, 0.1878, 0.2866]], "relaxed_in": "r²SCAN", "starting_structure": "a measured one from the Crystallography Open Database"}, "ground_state": {"method": "r²SCAN", "program": "dft", "energy_above_hull_meV_per_atom": 0, "magnetic_order": "ferromagnetic", "kind_of_order_is_decided_in_this_method": false}, "notes_on_the_results": {"notes": ["The anisotropy is not settled, since the spins' response to spin–orbit coupling comes out unstable. An unstable response may be the method's fault, or the calculated collinear order may be no minimum.", "The remaining notes are on the crystal's structure and ground state.", "Going by its formulas, the lowest mixture of competing phases holds more trivalent Eu than the crystal does. r²SCAN binds that ion too weakly, and so puts the crystal too low against that mixture.", "The magnetic order is undecided, since the lowest states are too close to rank with confidence."]}, "run_times": {"this_calculation": ["r²SCAN single point with force-theorem magnetic anisotropy, stopped by an error, 2 runs (72 atoms, 24 k-points, spin-polarised): 5.8 to 14 min each on 16 vCPUs.", "r²SCAN single point with force-theorem magnetic anisotropy, stopped by an error (72 atoms, 24 k-points, spin-polarised): 12 min on 32 vCPUs (Intel Xeon).", "Together these used 12 vCPU-hours."]}}